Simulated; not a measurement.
{"formula": "AgVO3", "space_group": "C2/c", "property": "lattice thermal conductivity", "of": {"temperature_K": 600}, "method": {"name": "the phonons' Boltzmann equation with three-phonon, four-phonon and isotope scattering, and wave-like tunnelling between branches, on forces from r²SCAN", "program": "The DFT code, phono3py 4.13 and FourPhonon 1.3, with our own scripts for the force constants", "known_error": "In our tests near 300 K, some in PBEsol, crystals that were too anharmonic for this method or had imaginary modes came out at 0.3 to 4 times the measured value."}, "notes": ["An element's sites are numbered in the order in which the structure lists them.", "Wavevectors q are in the reciprocal axes of the conventional cell.", "The remaining notes are on the crystal's structure and ground state.", "r²SCAN puts Cu's and Ag's filled d levels too high, so such a compound's gap is typically 0.8 to 1.5 eV too narrow, and can close."], "caution": "Some of these results are doubtful; see the notes after them.", "structure": {"cell": {"a": 10.722, "b": 9.977, "c": 5.771, "beta": 110.77}, "sites": [["Ag", "4e", 0, 0.0881, 0.25], ["Ag", "4e", 0, 0.759, 0.25], ["V", "8f", 0.1849, 0.4167, 0.2339], ["O", "8f", 0.1305, 0.2628, 0.1414], ["O", "8f", 0.1492, 0.0815, 0.6573], ["O", "8f", 0.1313, 0.4674, 0.48]], "relaxed_in": "r²SCAN", "starting_structure": "a measured one from the Crystallography Open Database"}, "values": {"conductivity_W_per_m_K": null}, "ground_state": {"method": "r²SCAN", "program": "dft", "energy_above_hull_meV_per_atom": 5, "magnetic_order": "none"}, "notes_on_the_results": {"notes": ["The conductivity isn't settled, since at 600 K the calculated widths of its phonons are on average 22.9% of their frequencies, counting none as over 100%, and we trust this perturbation theory only up to 8%. Without four-phonon scattering, whose calculated rates are unsure once they are so high, the mean width would be 13.8%. The fitted force constants give no imaginary phonon.", "The solution itself came to 0.91 W/(m K), as a mean over directions. That and the figures below may be far off, and count as no values. In our tests, crystals that were too anharmonic mostly came out at 0.4 to 0.9 times their measured conductivities, but CuI at 4 times. The force constants were fitted to the forces in 70 randomly displaced supercells, with Born charges found by perturbation theory with r²SCAN.", "By direction, the solution came to 0.83 W/(m K) along a, 0.67 along b and 1.17 along c, and its principal values are 0.67, 0.83 and 1.22. The lowest lies along b.", "The heat capacity is 2.64 MJ/(m³ K). In displacements as large as classical thermal motion's, the cubic forces are 24% of the harmonic ones. The strongest bonds set that figure, which says little of a loosely held atom. Over all the modes, most of which carry little heat, the phonons' widths are on average 22.9% of their frequencies, and would be 13.8% without four-phonon scattering. Four-phonon collisions make 45% of the scattering of those that carry the heat.", "Half of the heat is carried by phonons below 184 cm⁻¹, and nine tenths below 777, in a spectrum that reaches 942 and whose widest gap runs from 388 to 479. Half is carried by free paths of over 0.47 nm, in modes that hold 6.3% of the heat capacity. Half is carried by phonons that are faster than 1.8 km/s, and half by those that live longer than 0.17 ps. These medians follow whichever modes still carry the heat, so more scattering can raise them.", "By frequency, in steps of 100 cm⁻¹ from zero, the shares of the heat are 41, 12, 6, 3, 1, 7, 5, 19 and 4%, with 2% above 900. By branch, counted from the lowest at each wavevector, the first 6 carry 8, 10, 8, 3, 2 and 1%, and the other 54 together 69%.", "These are the 8 modes with the largest shares of the heat on this mesh of 350 wavevectors, each with its number of equivalent wavevectors, its frequency, speed and lifetime, and their joint share: branch 3 at q = (1/5, 0, 0), ×2, 24 cm⁻¹, 3.7 km/s, 2.4 ps, 1.7%; branch 3 at q = (0, 1/5, 0), ×2, 19 cm⁻¹, 2.8 km/s, 3.4 ps, 1.4%; branch 51 at q = (0, 0, 1/7), ×2, 777 cm⁻¹, 16 km/s, 0.18 ps, 1.3%; branch 52 at q = (1/5, 0, −1/7), ×2, 800 cm⁻¹, 16 km/s, 0.19 ps, 1.3%; branch 2 at q = (1/5, 1/5, 0), ×4, 16 cm⁻¹, 1.8 km/s, 3.0 ps, 1.0%; branch 50 at q = (1/5, 1/5, −1/7), ×4, 728 cm⁻¹, 9.9 km/s, 0.16 ps, 0.9%; branch 3 at q = (1/5, 1/5, 0), ×4, 29 cm⁻¹, 2.6 km/s, 1.4 ps, 0.9%; branch 2 at q = (0, 1/5, 0), ×2, 11 cm⁻¹, 1.6 km/s, 6.5 ps, 0.8%. The modes nearest Γ also stand for the longer waves that the mesh misses, so their shares, and those of the lowest frequencies, depend on the mesh. The four-phonon rates are sampled at random, so the lifetime and share of a mode that is scattered mostly that way can be far off.", "It would be 29% higher without four-phonon scattering, the same with one isotope of each element, and the same by relaxation times, which treat every collision as resisting the flow. Tunnelling between modes gives 72% of it, or 0.65 W/(m K), which is left out of the shares of the heat above. In grains of 100 nm, whose walls scatter every phonon, it is 0.91 W/(m K), or 100% as much. That includes 0.65 W/(m K) of tunnelling, which was calculated again with the walls' scattering added to the modes' widths. Of the heat in those grains, tunnelling aside, half is carried below 185 cm⁻¹ and nine tenths below 777, and the lowest three branches carry 25%. With tunnelling, the conductivity within such a grain is 0.83 W/(m K) along a, 0.67 along b and 1.17 along c. Tunnelling isn't calculated again for the mean values without four-phonon scattering and with one isotope of each element, but is held at 0.65 W/(m K).", "By the fitted force constants, the lowest optical mode at Γ is 38 cm⁻¹, with 75% of its kinetic energy on Ag (40% on Ag2 and 34% on Ag1) and 16% on O; and the lowest mode of the waves that double the cell, at q = (1/2, 1/2, 0), is 20 cm⁻¹, with 45% of its kinetic energy on Ag (30% on Ag2 and 16% on Ag1), 29% on V and 26% on O (11% on O3). Under 40 cm⁻¹ the fit can be off by tens of cm⁻¹, and can hide a weak instability. A mode can be low because its atoms are heavy, so these shares needn't show which atom is held most loosely.", "At 600 K its phonons are strongly damped. Heat then also shifts their frequencies, which is left out, and can change the value by a third or more.", "A separate calculation of its harmonic spectrum, by frozen waves, found no imaginary mode at its own wavevectors.", "The remaining notes are on the crystal's structure and ground state.", "The crystal's relaxation moved far from the starting structure.", "The crystal lies 5 meV per atom above another structure of this formula, one from the Materials Project in space group Cm."]}, "run_times": {"this_property": ["Drawing of randomly displaced supercells: 2 s on 4 vCPUs (AMD EPYC).", "r²SCAN single point, 70 runs: from 9 s (60 atoms, 2×2×2 k-mesh) to 34 s (100 atoms, 2×2×2 k-mesh) on 16 vCPUs, summing to 19 min.", "r²SCAN single point, 4 runs (60 atoms, 4 k-points): 20 to 25 s each on 4 vCPUs (AMD EPYC), summing to 90 s.", "r²SCAN DFPT permittivity and Born charges with their ground state (20 atoms, 60 k-points, further k-points of its own for the field's response): 20 s on 16 vCPUs (AMD EPYC).", "phono3py and FourPhonon, phonon Boltzmann transport with three-phonon scattering and randomly sampled four-phonon processes, after a fit of force constants to given forces (20 atoms, 350 three-phonon q-points): 4.5 min on 16 vCPUs (AMD EPYC).", "Together these used 6.5 vCPU-hours."]}}